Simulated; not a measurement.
{"property": "adsorption energy", "adsorbate": "CO2", "adsorbate_name": "carbon dioxide", "adsorbate_formula": "CO2", "surface": "a free monolayer of h-BN", "series": ["Adsorption of oxidants on a free monolayer of h-BN, changing the oxidant", "Adsorption of CO2 on layered materials, changing the material"], "definition": "The energy of the slab with one adsorbate, less those of the relaxed clean slab and the free adsorbate, so that a negative one means binding. It has no zero-point, thermal or spin–orbit term.", "method": "Plane-wave PAW DFT, with a dipole correction and Gaussian smearing of 0.01 eV, extrapolated to none. r²SCAN+rVV10 relaxed the slabs at a cutoff of 570 eV with the Γ point. rev-vdW-DF2, RPBE-D3, HSE06-D3 and ωB97M-V are self-consistent single points on those structures, at 510 eV (570 for ωB97M-V). D3 is the dftd3 library's, with zero damping for RPBE and Becke–Johnson damping for HSE06. The free adsorbate is in a box, at Γ. The DFT code's cutoffs are the middle of a smooth edge, and its single points have its search for lower electronic states. The slab's runs have no spin, and that with the adsorbate was tested for a magnetic state.", "slab": "The sheet has the bulk crystal's lattice, and one atom is held so that it can't drift. Its cell has 25 B and 25 N, and one adsorbate on one side, which is 0.74 per nm².", "search": "The learned potential PET-MAD with D3 proposed poses from 80 starts and 24 further moves. DFT took a few steps in 7 trials, and went on to relax 4. The search was for the whole molecule, and didn't look for its reactions, whose products may lie much lower. Starts were put in contact, so a barrier may lie between the gas and a structure here.", "known_errors": "Against 9 measured energies of hydrocarbons, N₂ and CO on graphite or graphene, r²SCAN+rVV10 passed our check. It missed them by 0.01 eV on average (3% of their mean), and changes between like cases by 0.02 eV (7%). The other methods' errors in the energies were 6% in rev-vdW-DF2 and 6% in RPBE-D3. No other layered crystal was checked, so this case counts as unchecked. In 76 adsorptions of molecules on silicon and, less often, its oxide and nitride, mostly weak ones, the mean differences from our values corrected to CCSD(T) were 8% (0.05 eV) for r²SCAN+rVV10, 10% for rev-vdW-DF2, 12% for ωB97M-V, 15% for RPBE-D3 and 17% for HSE06-D3. In 70 random cases, two searches that were at least as thorough as this one differed by over 0.05 eV in five (by up to 1.2 eV, or about 50%), and in a sixth only one of them found a minimum with the molecule whole. So a lower structure is missed in a few per cent or more. In 25 cases, 1.3 to 2 times the area moved the energy by 0.02 eV on average (1%), and 0.19 at most. In 27 cases on nine crystalline faces, a slab half as thick again moved it by 0.01 eV on average (1%) and 0.08 at most, but on rutile TiO₂(110) the thickness moved it by up to 0.3 eV (12%).", "adsorption_energy_eV": {"r²SCAN+rVV10": -0.18, "rev-vdW-DF2": -0.15, "RPBE-D3": -0.16, "HSE06-D3": -0.16, "ωB97M-V": -0.19}, "agreement": "The 5 functionals agree on the sign. They span 0.04 eV, or 22% of r²SCAN+rVV10's value.", "in_r²SCAN+rVV10": {"geometry": {"about": "A bond here is a distance within 0.4 Å of the sum of two covalent radii, or 0.3 Å with H.", "binding": "No atom of it is within bonding distance of the surface, and it has no ordinary hydrogen bond.", "pair_that_comes_nearest_to_a_bond_ang": {"adsorbate C to surface N": 3.1}, "height_of_its_lowest_O_over_the_outermost_B_and_N_ang": 3.09, "its_most_changed_bonds_free_and_adsorbed_ang": {"C–O": [[1.16, 1.161], [1.16, 1.161]]}, "largest_move_in_the_slab_but_for_H_ang": {"N": 0.02}, "shortest_distance_to_its_periodic_images_ang": 10.49}, "parts_of_the_energy_eV": {"straining_the_slab": 0.0, "straining_the_adsorbate": 0.0, "joining_the_two_in_those_shapes": -0.18}, "rVV10's_term_within_the_whole_eV": -0.11, "bader_charges_e": {"net_on_the_adsorbate's_atoms": -0.01}, "dipole_of_the_free_adsorbate_debye": 0.0, "shift_of_the_vacuum_level_on_adsorption_eV": 0.0, "vibrations": {"about": "Harmonic and unscaled. The slab is fixed. Modes against the surface are rough, and those under 100 cm⁻¹ aren't listed.", "free_per_cm": [2416, 1361, 668, 668], "adsorbed_per_cm": [2404, 1357, 664, 655], "change_of_zero_point_energy_on_adsorption_eV": 0.01}, "structure": {"about": "In Å, from the slab's nearest atom, with z along the outward normal.", "cell_ang": [[12.503, 0.0, 0.0], [-6.251, 10.828, 0.0], [0.0, 0.0, 17.0]], "adsorbate": ["O 0.99 -0.60 3.09", "C 0.02 0.03 3.09", "O -0.96 0.66 3.11"], "nearest_atoms_of_the_slab": ["N 0.00 0.00 0.00", "B -1.25 0.72 -0.01", "B 0.00 -1.45 0.00", "B 1.25 0.72 -0.01", "N -1.25 2.17 -0.01", "N 1.25 -2.17 -0.01", "N 2.50 0.00 -0.01", "N -2.50 0.00 -0.01", "B 2.50 -1.44 0.00", "B 0.00 2.89 0.00"]}}, "orbital_levels_from_the_vacuum_eV": {"about": "A thin slab's edges differ from a thick crystal's, and may be those of either face. An empty level within 1.2 eV of the vacuum is left out.", "r²SCAN+rVV10": {"clean_slab_over_the_whole_zone": {"highest_filled": -6.03}, "free_adsorbate": {"highest_filled": -9.39}, "clean_slab_on_the_mesh": {"highest_filled": -6.44}, "with_the_adsorbate_on_the_mesh": {"highest_filled": -6.43, "shares_of_those_on_the_adsorbate": [0.0]}}, "HSE06": {"clean_slab_over_the_whole_zone": {"highest_filled": -6.57}, "free_adsorbate": {"highest_filled": -10.29}, "clean_slab_on_the_mesh": {"highest_filled": -7.0}, "with_the_adsorbate_on_the_mesh": {"highest_filled": -7.0, "shares_of_those_on_the_adsorbate": [0.0]}}}, "runs_below": "They are those on the slab with its adsorbate, and any that ran out of memory. The references' had like inputs, and are left out with their warnings. The first steps were stopped after six on purpose, which the DFT code can call a failure.", "run_times": ["search for poses with the learned potential PET-MAD-S 1.6.0 and D3 (53 atoms): 494 s on 16 vCPUs (AMD EPYC).", "r²SCAN+rVV10 first steps from several poses in the DFT code, 2 runs (53 atoms): 62 to 264 s each on 8 vCPUs (AMD EPYC, Intel Xeon).", "r²SCAN+rVV10 relaxation, 3 runs (53 atoms): 14 to 121 s each on 8 vCPUs (AMD EPYC).", "r²SCAN+rVV10 forces at displaced structures, for vibrations, in the DFT code (53 atoms): 174 s on 8 vCPUs (AMD EPYC).", "r²SCAN+rVV10 single point, 2 runs (53 atoms): 40 to 80 s each on 8 vCPUs (AMD EPYC).", "rev-vdW-DF2 and RPBE single points (53 atoms): 67 s on 8 vCPUs (Intel Xeon).", "HSE06 single point (53 atoms): 183 s on 8 vCPUs (Intel Xeon).", "ωB97M-V single point (53 atoms): 517 s on 8 vCPUs (Intel Xeon)."]}